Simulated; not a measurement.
{"material": "amorphous SiO₂/largely crystalline HfO₂ with an oxide layer of 50% La and 50% Pm", "family": "dipole layers between amorphous silica and largely crystalline hafnia", "design": {"dopant": "La", "codopant": "Pm", "share": 50}, "added_cations_1e14_per_cm2": {"La": 3.63, "Pm": 3.63}, "method": "Learned potentials made this structure. NEP89 quenched the two films, and PET-MAD relaxed them, and then, with every mass set to 25 u, melted the middle of the stack at 5000 K, held it at 3200 K for 4.5 ps, cooled it to 1400 K in 9 ps and then to 100 K, and relaxed it. r²SCAN in our DFT code at 500 eV (PAW, Γ point, dipole correction) then relaxed it for up to 12 steps, towards 0.12 eV/Å. Atoms tagged 0 stayed where the potentials put them, and those tagged 2 moved as one body. The undoped stacks' and crystalline oxides' values were calculated beforehand in our DFT code, with the same PAW files. A threshold shift is the vacuum step of a blank, which is the same stack with a layer of HfO₂, less this stack's. The learned potential is poor for open 4f shells, so it melted La in place of Pm, and only the DFT relaxation tells the two apart. There Pm is trivalent, with its 4f electrons held in the core, so their levels are left out of the gap.", "check_against_measurements": "This method missed its check: for six elements, differences between mean shifts were 0.32 V off, where 0.25 was allowed and predicting no change gives 0.44. That supports a large change's direction, and not its size. The other quantities are unchecked. No measured shift was compared for Pm.", "limits": "There is no silicon channel, gate metal or fixed charge, and the layer was put at the interface by hand. The potentials have no explicit long-range electrostatics. PET-MAD's energies favour large dipoles more than r²SCAN's do, so it probably exaggerates differences between layers. The slab's free faces can set its gap. The melt's height is fixed by an assumed volume for each oxide, which the added thickness mostly repeats.", "note": "This is one small glass. Its step scatters from glass to glass by 0.6 to 1.2 V, depending on the layer, so only the mean of many is a prediction. A state's shares are as our DFT code divides it among the atoms, and another division would give other shares.", "caution": "Some of these results are doubtful; see the notes after them.", "zero_of_the_shifts": "The blank only adds HfO₂ to HfO₂, which should shift nothing, yet its vacuum step lies 0.26 ± 0.05 V from that of the stack with no layer, for an unknown cause. So the zero of these shifts is unsure by about that much, and those from the blank were mostly more negative than the measured ones.", "threshold_shift_of_all_cells_V": {"mean": -0.675, "standard_error": 0.064, "cells": 128, "mean_from_the_stack_with_no_layer": -0.411}, "r2SCAN": {"vacuum_step_hafnia_less_silica_eV": -0.772, "slab_gap_eV": 4.353, "highest_filled_state_shares": {"Si": 0.01, "O": 0.93, "Hf": 0.01, "Pm": 0.02, "La": 0.03}, "lowest_empty_state_shares": {"Si": 0.0, "O": 0.4, "Hf": 0.54, "Pm": 0.0, "La": 0.06}, "threshold_shift_V": -1.32, "largest_force_left_eV_per_angstrom": 0.096, "dopants": {"La": {"effective_coordination_number": 5.05, "oxygen_bond_angstrom": 2.391, "share_of_its_oxygens_on_Si": 0.26, "share_of_its_oxygens_on_Hf": 0.74}, "Pm": {"effective_coordination_number": 5.9, "oxygen_bond_angstrom": 2.38, "share_of_its_oxygens_on_Si": 0.53, "share_of_its_oxygens_on_Hf": 0.53}}, "Si_O_Si_bridges": 42, "oxygens_on_one_Si": 12, "O_O_bonds": 0}, "structure_from_the_learned_potentials": {"cell_angstrom": [10.5, 10.5, 29.0], "elements": "Si O Si Si Si O O O O Si O O Si O O O O O Si O O Si O O Si Si O Si O Si O O O O Si O O Si O Si O O O Si Si O Si Si Si O Si O O O Si O O O O O O O O Si O O O O O Si O O O Hf Hf Hf Hf Hf Hf O Hf O Hf O O O O O Hf Hf O O O O Hf O O O Hf O O O O O Hf O O O O Hf Hf Hf Hf O O O O O O O O Hf O Hf O O O Hf O O O O Hf O O O O Hf O Hf O O Hf O O Pm O O O O O La Pm La O O La Pm Pm O O O O La", "tags": "11110110001110111110001100100110001001000111100100111100011001000011011112122121111121212221122221111212121121221211221111211221112211222222122211111111111111111111", "positions_angstrom": [[9.257, 8.487, 11.834], [9.912, 8.726, 18.641], [5.469, 8.754, 10.791], [2.126, 6.94, 9.269], [8.864, 7.868, 6.261], [0.133, 0.987, 11.559], [1.14, 5.643, 9.226], [5.533, 2.681, 6.598], [7.373, 4.471, 5.958], [2.384, 2.802, 8.814], [0.189, 8.77, 12.53], [9.432, 4.327, 10.217], [4.96, 5.909, 11.568], [10.433, 10.126, 8.489], [4.444, 9.923, 10.246], [8.778, 1.232, 9.682], [9.218, 7.808, 10.318], [3.263, 1.67, 9.631], [7.954, 7.538, 9.322], [9.747, 3.645, 5.309], [7.304, 3.575, 8.402], [9.928, 2.061, 5.69], [4.627, 7.459, 11.096], [8.624, 7.495, 12.936], [4.35, 5.27, 8.718], [6.373, 3.944, 7.109], [2.044, 7.376, 10.848], [0.784, 9.171, 7.477], [3.167, 4.187, 8.599], [0.912, 0.889, 14.788], [0.914, 5.16, 11.771], [6.188, 0.344, 5.58], [8.029, 0.079, 7.425], [1.421, 7.861, 8.162], [0.569, 4.566, 10.283], [2.064, 2.247, 7.35], [4.922, 0.519, 7.932], [6.39, 2.209, 11.736], [10.311, 8.581, 6.34], [8.949, 4.845, 6.091], [3.718, 6.763, 8.798], [6.139, 6.162, 12.624], [6.902, 8.57, 18.16], [8.452, 4.626, 8.93], [4.675, 0.862, 9.494], [1.906, 10.106, 6.794], [2.13, 1.106, 6.217], [9.082, 0.878, 11.252], [5.07, 1.144, 6.432], [5.334, 5.141, 7.45], [5.488, 10.329, 13.386], [5.98, 9.287, 12.231], [5.845, 1.658, 10.277], [7.653, 5.947, 9.417], [7.746, 10.481, 5.819], [3.649, 1.097, 5.634], [9.071, 6.394, 5.586], [5.115, 5.093, 10.141], [6.305, 3.73, 12.086], [9.815, 1.931, 7.318], [0.899, 1.515, 5.219], [1.25, 1.877, 16.086], [9.45, 4.824, 7.648], [9.256, 0.728, 8.257], [8.181, 7.773, 7.746], [7.981, 8.925, 5.379], [3.492, 5.483, 12.17], [7.981, 1.837, 12.011], [8.751, 1.072, 5.102], [2.088, 6.314, 12.168], [6.691, 8.445, 9.783], [1.164, 3.131, 9.815], [7.255, 6.028, 18.018], [6.912, 8.983, 23.469], [5.261, 7.066, 18.035], [8.662, 6.398, 22.37], [5.159, 1.147, 22.367], [1.272, 7.438, 18.476], [5.159, 6.396, 22.371], [5.326, 6.052, 20.044], [7.11, 5.005, 19.84], [3.115, 6.78, 18.116], [6.667, 4.362, 16.681], [9.861, 0.712, 14.547], [1.658, 10.278, 23.838], [4.934, 5.121, 17.374], [10.414, 4.99, 21.891], [7.422, 0.843, 17.574], [10.411, 8.985, 23.47], [1.659, 6.397, 22.374], [10.407, 10.239, 21.886], [1.652, 1.02, 20.177], [5.975, 2.916, 15.529], [3.408, 10.234, 21.883], [10.41, 3.733, 23.472], [6.911, 2.26, 22.08], [1.658, 2.583, 23.895], [1.499, 6.103, 20.134], [0.151, 7.808, 14.58], [6.571, 3.401, 18.766], [8.792, 3.682, 20.033], [8.661, 7.834, 23.897], [10.176, 1.209, 18.292], [5.159, 10.275, 23.84], [8.357, 2.175, 18.732], [10.411, 7.516, 22.08], [7.344, 5.524, 15.238], [8.569, 3.369, 17.049], [8.658, 10.276, 23.844], [3.197, 10.022, 19.796], [8.661, 1.148, 22.369], [3.41, 8.983, 23.468], [10.393, 10.3, 19.776], [1.66, 7.837, 23.898], [4.928, 0.715, 19.875], [3.325, 2.775, 17.642], [6.912, 10.233, 21.884], [3.409, 7.509, 22.082], [2.346, 10.422, 17.948], [1.562, 8.827, 19.963], [1.155, 7.746, 16.409], [5.845, 10.369, 18.262], [10.41, 2.267, 22.077], [1.635, 1.818, 18.1], [8.695, 6.265, 20.255], [6.911, 7.51, 22.08], [8.657, 5.025, 23.841], [8.606, 7.592, 17.677], [8.688, 0.802, 20.267], [5.131, 7.678, 16.146], [5.16, 2.583, 23.894], [3.406, 4.982, 21.888], [10.329, 4.965, 19.796], [4.442, 8.838, 18.777], [6.908, 4.984, 21.886], [3.409, 2.26, 22.08], [5.158, 5.024, 23.844], [3.409, 3.732, 23.471], [8.662, 2.584, 23.897], [1.657, 1.149, 22.366], [9.078, 3.379, 14.366], [5.16, 7.834, 23.894], [6.91, 3.731, 23.469], [1.66, 5.026, 23.85], [10.197, 5.921, 14.498], [3.235, 8.968, 16.04], [6.587, 10.104, 14.526], [1.406, 9.808, 14.759], [10.193, 6.092, 18.041], [8.877, 8.079, 15.804], [1.061, 3.675, 18.836], [10.388, 4.263, 15.886], [6.75, 7.639, 14.43], [3.433, 4.59, 19.193], [3.988, 10.028, 13.869], [5.502, 1.373, 12.859], [7.91, 1.461, 15.191], [8.24, 4.861, 12.957], [1.938, 10.296, 12.199], [4.75, 0.291, 16.696], [1.905, 7.122, 13.532], [1.953, 1.568, 13.727], [8.512, 9.9, 11.606], [3.923, 2.071, 15.475]]}, "structure_after_r2SCAN": {"cell_angstrom": [10.5, 10.5, 29.0], "elements": "Si O Si Si Si O O O O Si O O Si O O O O O Si O O Si O O Si Si O Si O Si O O O O Si O O Si O Si O O O Si Si O Si Si Si O Si O O O Si O O O O O O O O Si O O O O O Si O O O Hf Hf Hf Hf Hf Hf O Hf O Hf O O O O O Hf Hf O O O O Hf O O O Hf O O O O O Hf O O O O Hf Hf Hf Hf O O O O O O O O Hf O Hf O O O Hf O O O O Hf O O O O Hf O Hf O O Hf O O Pm O O O O O La Pm La O O La Pm Pm O O O O La", "tags": "11110110001110111110001100100110001001000111100100111100011001000011011112122121111121212221122221111212121121221211221111211221112211222222122211111111111111111111", "positions_angstrom": [[9.135, 8.297, 11.7], [9.658, 8.519, 18.426], [5.405, 8.691, 10.727], [2.122, 6.935, 9.253], [8.864, 7.868, 6.261], [0.203, 0.646, 11.424], [1.147, 5.638, 9.217], [5.533, 2.681, 6.598], [7.373, 4.471, 5.958], [2.384, 2.802, 8.814], [0.023, 8.519, 12.475], [9.415, 4.34, 10.217], [4.845, 5.862, 11.568], [10.433, 10.126, 8.489], [4.344, 9.836, 10.188], [8.812, 1.26, 9.682], [9.219, 7.628, 10.197], [3.287, 1.688, 9.618], [7.892, 7.459, 9.276], [9.747, 3.645, 5.309], [7.304, 3.575, 8.402], [9.928, 2.061, 5.69], [4.561, 7.421, 11.134], [8.309, 7.344, 12.685], [4.35, 5.27, 8.718], [6.373, 3.944, 7.109], [2.011, 7.424, 10.822], [0.784, 9.171, 7.477], [3.167, 4.187, 8.599], [0.771, 0.813, 14.463], [0.841, 5.215, 11.746], [6.188, 0.344, 5.58], [8.029, 0.079, 7.425], [1.421, 7.861, 8.162], [0.551, 4.573, 10.272], [2.064, 2.247, 7.35], [4.922, 0.519, 7.932], [6.494, 2.034, 11.676], [10.311, 8.581, 6.34], [8.949, 4.845, 6.091], [3.718, 6.763, 8.798], [5.954, 5.971, 12.696], [6.625, 8.389, 17.85], [8.445, 4.608, 8.926], [4.641, 0.801, 9.492], [1.906, 10.106, 6.794], [2.13, 1.106, 6.217], [9.141, 0.684, 11.193], [5.07, 1.144, 6.432], [5.334, 5.141, 7.45], [5.427, 10.214, 13.296], [5.993, 9.239, 12.122], [5.893, 1.469, 10.253], [7.56, 5.886, 9.36], [7.746, 10.481, 5.819], [3.649, 1.097, 5.634], [9.071, 6.394, 5.586], [5.078, 5.067, 10.153], [6.542, 3.583, 11.853], [9.815, 1.931, 7.318], [0.899, 1.515, 5.219], [0.992, 1.842, 15.752], [9.45, 4.824, 7.648], [9.256, 0.728, 8.257], [8.181, 7.773, 7.746], [7.981, 8.925, 5.379], [3.359, 5.42, 12.098], [8.019, 1.531, 12.051], [8.751, 1.072, 5.102], [2.016, 6.345, 12.144], [6.602, 8.335, 9.71], [1.156, 3.14, 9.812], [6.981, 5.864, 17.743], [6.649, 8.763, 23.138], [4.972, 6.864, 17.691], [8.399, 6.179, 22.04], [4.897, 0.928, 22.037], [1.068, 7.262, 18.243], [4.897, 6.177, 22.041], [5.061, 5.858, 19.732], [6.844, 4.814, 19.528], [2.875, 6.505, 17.865], [6.485, 4.218, 16.386], [9.739, 0.546, 14.179], [1.396, 10.058, 23.508], [4.7, 4.929, 17.007], [10.152, 4.771, 21.56], [7.149, 0.697, 17.238], [10.148, 8.766, 23.139], [1.397, 6.178, 22.044], [10.144, 10.02, 21.555], [1.405, 0.859, 19.84], [5.827, 2.816, 15.194], [3.146, 10.015, 21.553], [10.148, 3.514, 23.141], [6.649, 2.041, 21.749], [1.395, 2.364, 23.565], [1.232, 5.891, 19.849], [0.002, 7.778, 14.507], [6.315, 3.235, 18.432], [8.529, 3.494, 19.716], [8.399, 7.615, 23.566], [9.904, 1.016, 17.956], [4.897, 10.056, 23.51], [8.096, 1.979, 18.42], [10.149, 7.296, 21.749], [7.33, 5.45, 15.066], [8.344, 3.184, 16.751], [8.396, 10.057, 23.514], [2.951, 9.892, 19.433], [8.399, 0.928, 22.039], [3.148, 8.764, 23.138], [10.151, 10.131, 19.455], [1.398, 7.618, 23.568], [4.719, 0.484, 19.539], [3.082, 2.583, 17.4], [6.65, 10.014, 21.554], [3.147, 7.29, 21.752], [2.053, 10.273, 17.603], [1.366, 8.66, 19.672], [1.038, 7.7, 16.247], [5.6, 10.187, 17.888], [10.147, 2.048, 21.746], [1.352, 1.661, 17.752], [8.435, 6.082, 19.912], [6.649, 7.29, 21.75], [8.395, 4.806, 23.511], [8.351, 7.406, 17.466], [8.436, 0.608, 19.939], [4.882, 7.487, 15.807], [4.898, 2.364, 23.563], [3.144, 4.763, 21.558], [10.062, 4.771, 19.472], [4.09, 8.693, 18.274], [6.645, 4.764, 21.555], [3.147, 2.041, 21.75], [4.896, 4.805, 23.513], [3.146, 3.512, 23.141], [8.399, 2.365, 23.567], [1.395, 0.93, 22.035], [9.018, 3.306, 14.104], [4.898, 7.615, 23.564], [6.648, 3.512, 23.139], [1.398, 4.807, 23.52], [10.156, 5.905, 14.244], [3.075, 8.876, 15.786], [6.47, 9.909, 14.469], [1.29, 9.728, 14.55], [9.954, 5.937, 17.728], [8.697, 7.962, 15.611], [0.757, 3.53, 18.422], [10.193, 4.222, 15.693], [6.627, 7.538, 14.312], [3.196, 4.386, 18.901], [3.9, 9.869, 13.643], [5.538, 1.283, 12.828], [7.817, 1.392, 14.871], [8.137, 4.887, 12.849], [1.894, 9.879, 12.187], [4.467, 0.177, 16.362], [1.95, 7.237, 13.468], [1.925, 1.388, 13.469], [8.477, 9.714, 11.352], [3.735, 2.03, 15.191]]}, "notes_on_the_results": {"known_limit": "Where our DFT code holds a lanthanide's 4f shell in the core, it uses pslibrary's PAW files with an added f projector. That projector was set by agreement with VASP, so a repeat in VASP isn't wholly independent. "}, "run_times": ["melt and quench of 2 cells with the learned potential PET-MAD, 64 runs (164 atoms): 2,078 to 4,706 s each on 4 vCPUs (AMD EPYC, Intel Xeon).", "r²SCAN relaxation in our DFT code, 128 runs (164 atoms): 149 to 1,070 s each on 16 vCPUs (AMD EPYC, Intel Xeon).", "HSE06 single point in our DFT code, 4 runs (164 atoms): 526 to 915 s each on 16 vCPUs (AMD EPYC, Intel Xeon)."]}